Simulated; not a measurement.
{"material": "monolayer SnSe₂ on Tl(10-10)", "family": "contacts to monolayer semiconductors", "design": {"channel": "SnSe2", "contact": "Tl", "face": "(10-10)"}, "system": "monolayer SnSe₂ on Tl(10-10)", "channel": "SnSe₂", "contact": "Tl", "contact_structure": "hcp", "contact_face": "(10-10)", "method": "One unstrained sheet on a slab of the contact, relaxed in r²SCAN+rVV10 by our DFT code, with 0.1 eV of Gaussian smearing, from a structure that the learned potential PET-MAD had chosen and relaxed. The free sheet's HSE06 band edges, with spin–orbit shifts from r²SCAN in VASP, are placed by the electrostatic potential at the sheet's innermost atoms. The values are the cells' weighted mean.", "check_against_measurements": {"summary": "Against published spectra of 18 monolayers on clean conductors (such as those of Bruix et al.), hole barriers were 0.20 eV off (root mean square, and 0.64 at worst), and the change from one channel to another 0.13 eV off, while three monolayer transistors' electron barriers (Xing et al. and Liu et al.) were 0.16 to 0.63 eV under the calculated ones. The change from one contact to another is much less sure: in those spectra it was 0.23 eV off, no better than predicting no change (0.20), and in devices, mostly of thicker flakes that were calculated as one sheet, it was 0.34 eV off against 0.42, a gain that rests on one laboratory's series, with only 5 of 14 large calculated changes measured at half their size or more. One more measured contact gave no result, as its relaxation didn't settle. A later comparison, with one spectrum each of MoSSe, WSSe, PtTe₂, phosphorene, arsenene and PbI₂ (such as that of Sakano et al.), was worse: their hole barriers were 0.38 eV off (0.73 for phosphorene), and a change of channel 0.41 eV, against 0.73 for predicting none. Beyond those, only the dichalcogenides of Mo and W, PtSe₂, InSe and GaSe were compared. The other properties, the metallic compounds and most of the other contacts weren't.", "properties": {"electron barrier": {"bar": "missed, with an error of 0.23 eV in a change of contact in spectra, against 0.20 for predicting no change, though it met the bar in devices and, over all the spectra, for a change of channel", "least_change_taken_as_resolved": "0.45 eV"}, "hole barrier": {"bar": "missed, with an error of 0.23 eV in a change of contact in spectra, against 0.20 for predicting no change, though it met the bar in devices and, over all the spectra, for a change of channel", "least_change_taken_as_resolved": "0.45 eV"}}, "failed": {"a barrier's change between two contacts, against spectra": "an error in a change of 0.23 eV, against a bar of 0.40 and 0.20 for predicting no change, though it beat that against devices"}}, "limits": "This is an ideal, clean and static contact to an undoped sheet, unlike a metal that is evaporated straight onto one. The free sheet's edges are moved rigidly, which leaves out the contact's screening of the gap and the mixing of their states. Barriers read from transistors can be far lower. Only pure Fe, Co and Ni have spin, and no charge density wave is looked for, though a contact's free top layer can relax into one. The sheet can shift one thin slab's work function by up to about 0.3 eV.", "definitions": "The electron barrier is the sheet's conduction edge less the Fermi level, and the hole barrier the Fermi level less its valence edge. The spacing is between the two facing planes of atoms. The work of separation parts the two without letting either relax.", "free_sheet": {"structure": "1T", "lattice_A": [3.816, 3.816], "ionisation_energy_eV": 6.482, "electron_affinity_eV": 5.047}, "values": {"electron_barrier_eV": 0.057, "hole_barrier_eV": 1.378, "work_function_of_slab_underside_eV": 3.693, "vacuum_level_change_on_adding_sheet_eV": 1.399, "rigid_work_of_separation_J_per_m2": 0.679, "spacing_between_outer_planes_A": 2.519}, "cells": [{"contact_thickness": "6 planes", "contact_strains": [0.0122, -0.024], "area_A2": 151.35, "weight": 0.5, "values": {"electron_barrier_eV": 0.056, "hole_barrier_eV": 1.379, "work_function_of_slab_underside_eV": 3.718, "vacuum_level_change_on_adding_sheet_eV": 1.367, "rigid_work_of_separation_J_per_m2": 0.676, "spacing_between_outer_planes_A": 2.481}, "largest_force_eV_per_A": 0.013, "structure_from_learned_potential": {"cell_A": [[-11.449, 0.0, 0.0], [3.816, -13.22, 0.0], [0.0, 0.0, 26.842]], "symbols": ["Sn", "Se", "Se", "Sn", "Se", "Se", "Sn", "Se", "Se", "Sn", "Se", "Se", "Sn", "Se", "Se", "Sn", "Se", "Se", "Sn", "Se", "Se", "Sn", "Se", "Se", "Sn", "Se", "Se", "Sn", "Se", "Se", "Sn", "Se", "Se", "Sn", "Se", "Se", "Tl", "Tl", "Tl", "Tl", "Tl", "Tl", "Tl", "Tl", "Tl", "Tl", "Tl", "Tl", "Tl", "Tl", "Tl", "Tl", "Tl", "Tl", "Tl", "Tl", "Tl", "Tl", "Tl", "Tl", "Tl", "Tl", "Tl", "Tl", "Tl", "Tl", "Tl", "Tl", "Tl", "Tl", "Tl", "Tl", "Tl", "Tl", "Tl", "Tl", "Tl", "Tl", "Tl", "Tl", "Tl", "Tl", "Tl", "Tl"], "positions_A": [[-15.567, -10.807, 18.218], [-15.558, -8.616, 19.808], [-13.627, -9.692, 16.627], [-17.456, -7.524, 18.247], [-17.442, -5.313, 19.817], [-15.535, -6.407, 16.634], [-19.36, -4.215, 18.296], [-19.35, -1.99, 19.83], [-17.474, -3.118, 16.611], [-11.736, -10.824, 18.309], [-11.713, -8.599, 19.842], [-9.846, -9.709, 16.645], [-13.618, -7.491, 18.313], [-13.627, -5.275, 19.827], [-11.731, -6.401, 16.599], [-15.538, -4.181, 18.268], [-15.57, -1.984, 19.812], [-13.639, -3.097, 16.589], [-17.474, -0.884, 18.227], [-17.492, 1.305, 19.804], [-15.546, 0.211, 16.593], [-7.923, -10.78, 18.29], [-7.919, -8.583, 19.827], [-6.03, -9.713, 16.584], [-9.823, -7.485, 18.253], [-9.84, -5.294, 19.818], [-7.903, -6.394, 16.613], [-11.735, -4.196, 18.225], [-11.75, -2.007, 19.822], [-9.805, -3.069, 16.667], [-13.658, -0.917, 18.258], [-13.641, 1.293, 19.834], [-11.739, 0.218, 16.687], [-9.828, -0.878, 18.32], [-9.82, 1.338, 19.834], [-7.954, 0.198, 16.595], [-5.171, -1.584, 14.005], [0.09, -0.004, 13.738], [-4.365, -4.882, 13.936], [0.868, -3.355, 13.776], [-3.396, -8.271, 14.024], [1.835, -6.613, 13.968], [-2.304, -11.59, 14.097], [3.0, -9.868, 13.896], [0.803, -12.295, 13.118], [-5.364, -10.785, 13.118], [-2.17, -2.423, 13.153], [-8.27, -0.893, 13.168], [-1.313, -5.809, 13.123], [-7.441, -4.135, 13.106], [-0.242, -9.078, 13.09], [-6.441, -7.388, 13.066], [-1.908, -13.22, 10.821], [3.339, -11.567, 10.821], [-4.77, -3.305, 10.821], [0.477, -1.652, 10.821], [-3.816, -6.61, 10.821], [1.431, -4.957, 10.821], [-2.862, -9.915, 10.821], [2.385, -8.262, 10.821], [0.238, -10.741, 10.065], [-5.963, -9.088, 10.065], [-2.624, -0.826, 10.065], [-5.009, -12.393, 10.065], [-1.67, -4.131, 10.065], [-7.871, -2.479, 10.065], [-0.716, -7.436, 10.065], [-6.917, -5.784, 10.065], [-2.385, -11.567, 7.844], [2.862, -9.915, 7.844], [-5.247, -1.652, 7.844], [3.816, -13.22, 7.844], [-4.293, -4.957, 7.844], [0.954, -3.305, 7.844], [-3.339, -8.262, 7.844], [1.908, -6.61, 7.844], [-0.238, -9.088, 7.0], [-6.44, -7.436, 7.0], [0.716, -12.393, 7.0], [-5.486, -10.741, 7.0], [-2.147, -2.479, 7.0], [-8.348, -0.826, 7.0], [-1.193, -5.784, 7.0], [-7.394, -4.131, 7.0]]}, "structure_after_dft": {"cell_A": [[-11.449, 0.0, 0.0], [3.816, -13.22, 0.0], [0.0, 0.0, 26.842]], "symbols": ["Sn", "Se", "Se", "Sn", "Se", "Se", "Sn", "Se", "Se", "Sn", "Se", "Se", "Sn", "Se", "Se", "Sn", "Se", "Se", "Sn", "Se", "Se", "Sn", "Se", "Se", "Sn", "Se", "Se", "Sn", "Se", "Se", "Sn", "Se", "Se", "Sn", "Se", "Se", "Tl", "Tl", "Tl", "Tl", "Tl", "Tl", "Tl", "Tl", "Tl", "Tl", "Tl", "Tl", "Tl", "Tl", "Tl", "Tl", "Tl", "Tl", "Tl", "Tl", "Tl", "Tl", "Tl", "Tl", "Tl", "Tl", "Tl", "Tl", "Tl", "Tl", "Tl", "Tl", "Tl", "Tl", "Tl", "Tl", "Tl", "Tl", "Tl", "Tl", "Tl", "Tl", "Tl", "Tl", "Tl", "Tl", "Tl", "Tl"], "positions_A": [[-15.55, -10.791, 18.11], [-15.54, -8.615, 19.736], [-13.567, -9.671, 16.535], [-17.452, -7.499, 18.193], [-17.417, -5.291, 19.769], [-15.529, -6.403, 16.55], [-19.35, -4.197, 18.252], [-19.336, -1.95, 19.752], [-17.486, -3.138, 16.503], [-11.718, -10.806, 18.261], [-11.691, -8.567, 19.779], [-9.869, -9.68, 16.541], [-13.605, -7.471, 18.244], [-13.612, -5.241, 19.744], [-11.748, -6.369, 16.49], [-15.53, -4.165, 18.181], [-15.575, -1.97, 19.728], [-13.633, -3.068, 16.478], [-17.467, -0.872, 18.102], [-17.489, 1.301, 19.715], [-15.497, 0.241, 16.498], [-7.923, -10.732, 18.204], [-7.93, -8.55, 19.761], [-6.028, -9.67, 16.476], [-9.818, -7.45, 18.155], [-9.846, -5.267, 19.747], [-7.868, -6.351, 16.525], [-11.722, -4.162, 18.123], [-11.738, -1.984, 19.744], [-9.761, -3.029, 16.579], [-13.659, -0.902, 18.187], [-13.607, 1.31, 19.772], [-11.746, 0.258, 16.617], [-9.822, -0.844, 18.241], [-9.818, 1.38, 19.744], [-7.971, 0.206, 16.463], [-5.184, -1.49, 14.069], [0.125, -0.065, 13.791], [-4.283, -4.702, 14.066], [0.631, -3.528, 13.882], [-3.591, -8.36, 14.164], [1.765, -6.736, 14.103], [-2.346, -11.65, 14.191], [3.243, -9.837, 14.057], [0.866, -12.144, 13.208], [-5.313, -10.967, 13.079], [-2.219, -2.252, 13.113], [-8.325, -1.103, 13.235], [-1.439, -5.922, 13.164], [-7.517, -4.24, 13.293], [-0.308, -9.085, 13.156], [-6.407, -7.298, 13.073], [-1.908, -13.22, 10.952], [3.339, -11.567, 10.952], [-4.77, -3.305, 10.952], [0.477, -1.652, 10.952], [-3.816, -6.61, 10.952], [1.431, -4.957, 10.952], [-2.862, -9.915, 10.952], [2.385, -8.262, 10.952], [0.238, -10.741, 10.047], [-5.963, -9.088, 10.047], [-2.624, -0.826, 10.047], [-5.009, -12.393, 10.047], [-1.67, -4.131, 10.047], [-7.871, -2.479, 10.047], [-0.716, -7.436, 10.047], [-6.917, -5.784, 10.047], [-2.385, -11.567, 7.918], [2.862, -9.915, 7.918], [-5.247, -1.652, 7.918], [3.816, -13.22, 7.918], [-4.293, -4.957, 7.918], [0.954, -3.305, 7.918], [-3.339, -8.262, 7.918], [1.908, -6.61, 7.918], [-0.238, -9.088, 7.046], [-6.44, -7.436, 7.046], [0.716, -12.393, 7.046], [-5.486, -10.741, 7.046], [-2.147, -2.479, 7.046], [-8.348, -0.826, 7.046], [-1.193, -5.784, 7.046], [-7.394, -4.131, 7.046]]}}, {"contact_thickness": "8 planes", "contact_strains": [0.0122, -0.024], "area_A2": 151.35, "weight": 0.5, "values": {"electron_barrier_eV": 0.058, "hole_barrier_eV": 1.377, "work_function_of_slab_underside_eV": 3.667, "vacuum_level_change_on_adding_sheet_eV": 1.431, "rigid_work_of_separation_J_per_m2": 0.682, "spacing_between_outer_planes_A": 2.558}, "largest_force_eV_per_A": 0.012, "structure_from_learned_potential": {"cell_A": [[-11.449, 0.0, 0.0], [3.816, -13.22, 0.0], [0.0, 0.0, 30.049]], "symbols": ["Sn", "Se", "Se", "Sn", "Se", "Se", "Sn", "Se", "Se", "Sn", "Se", "Se", "Sn", "Se", "Se", "Sn", "Se", "Se", "Sn", "Se", "Se", "Sn", "Se", "Se", "Sn", "Se", "Se", "Sn", "Se", "Se", "Sn", "Se", "Se", "Sn", "Se", "Se", "Tl", "Tl", "Tl", "Tl", "Tl", "Tl", "Tl", "Tl", "Tl", "Tl", "Tl", "Tl", "Tl", "Tl", "Tl", "Tl", "Tl", "Tl", "Tl", "Tl", "Tl", "Tl", "Tl", "Tl", "Tl", "Tl", "Tl", "Tl", "Tl", "Tl", "Tl", "Tl", "Tl", "Tl", "Tl", "Tl", "Tl", "Tl", "Tl", "Tl", "Tl", "Tl", "Tl", "Tl", "Tl", "Tl", "Tl", "Tl", "Tl", "Tl", "Tl", "Tl", "Tl", "Tl", "Tl", "Tl", "Tl", "Tl", "Tl", "Tl", "Tl", "Tl", "Tl", "Tl"], "positions_A": [[-8.373, -22.356, 21.508], [-8.357, -20.124, 23.031], [-6.492, -21.264, 19.807], [-10.288, -19.017, 21.523], [-10.278, -16.798, 23.032], [-8.42, -17.943, 19.785], [-12.196, -15.694, 21.482], [-12.194, -13.502, 23.03], [-10.302, -14.63, 19.774], [-4.551, -22.316, 21.467], [-4.582, -20.115, 23.003], [-2.652, -21.233, 19.776], [-6.485, -19.021, 21.417], [-6.504, -16.834, 22.998], [-4.557, -17.924, 19.772], [-8.395, -15.722, 21.415], [-8.39, -13.538, 23.013], [-6.449, -14.605, 19.825], [-10.284, -12.44, 21.451], [-10.266, -10.23, 23.023], [-8.36, -11.327, 19.838], [-0.746, -22.333, 21.42], [-0.769, -20.144, 23.012], [1.189, -21.212, 19.864], [-2.673, -19.052, 21.44], [-2.649, -16.846, 23.021], [-0.748, -17.917, 19.88], [-4.565, -15.742, 21.506], [-4.539, -13.52, 23.049], [-2.678, -14.618, 19.839], [-6.447, -12.408, 21.531], [-6.456, -10.184, 23.029], [-4.568, -11.318, 19.797], [-2.651, -12.404, 21.458], [-2.674, -10.213, 23.023], [-0.724, -11.313, 19.814], [-5.162, -1.566, 17.087], [-0.108, 0.033, 17.262], [-4.267, -4.929, 16.951], [0.978, -3.281, 17.345], [-3.473, -8.281, 17.005], [1.924, -6.505, 17.219], [-2.503, -11.533, 17.236], [2.733, -9.813, 17.162], [0.657, -12.278, 16.248], [-5.646, -10.707, 16.322], [-2.086, -2.46, 16.333], [-8.407, -0.741, 16.263], [-1.176, -5.779, 16.377], [-7.379, -3.964, 16.332], [-0.338, -9.021, 16.286], [-6.518, -7.328, 16.398], [-1.908, -13.22, 14.067], [3.339, -11.567, 14.067], [-4.77, -3.305, 14.067], [0.477, -1.652, 14.067], [-3.816, -6.61, 14.067], [1.431, -4.957, 14.067], [-2.862, -9.915, 14.067], [2.385, -8.262, 14.067], [0.238, -10.741, 13.155], [-5.963, -9.088, 13.155], [-2.624, -0.826, 13.155], [-5.009, -12.393, 13.155], [-1.67, -4.131, 13.155], [-7.871, -2.479, 13.155], [-0.716, -7.436, 13.155], [-6.917, -5.784, 13.155], [-2.385, -11.567, 11.066], [2.862, -9.915, 11.066], [-5.247, -1.652, 11.066], [3.816, -13.22, 11.066], [-4.293, -4.957, 11.066], [0.954, -3.305, 11.066], [-3.339, -8.262, 11.066], [1.908, -6.61, 11.066], [-0.238, -9.088, 10.1], [-6.44, -7.436, 10.1], [0.716, -12.393, 10.1], [-5.486, -10.741, 10.1], [-2.147, -2.479, 10.1], [-8.348, -0.826, 10.1], [-1.193, -5.784, 10.1], [-7.394, -4.131, 10.1], [-2.862, -9.915, 8.016], [2.385, -8.262, 8.016], [-1.908, -13.22, 8.016], [3.339, -11.567, 8.016], [-4.77, -3.305, 8.016], [0.477, -1.652, 8.016], [-3.816, -6.61, 8.016], [1.431, -4.957, 8.016], [-0.716, -7.436, 7.0], [-6.917, -5.784, 7.0], [0.238, -10.741, 7.0], [-5.963, -9.088, 7.0], [-2.624, -0.826, 7.0], [-5.009, -12.393, 7.0], [-1.67, -4.131, 7.0], [-7.871, -2.479, 7.0]]}, "structure_after_dft": {"cell_A": [[-11.449, 0.0, 0.0], [3.816, -13.22, 0.0], [0.0, 0.0, 30.049]], "symbols": ["Sn", "Se", "Se", "Sn", "Se", "Se", "Sn", "Se", "Se", "Sn", "Se", "Se", "Sn", "Se", "Se", "Sn", "Se", "Se", "Sn", "Se", "Se", "Sn", "Se", "Se", "Sn", "Se", "Se", "Sn", "Se", "Se", "Sn", "Se", "Se", "Sn", "Se", "Se", "Tl", "Tl", "Tl", "Tl", "Tl", "Tl", "Tl", "Tl", "Tl", "Tl", "Tl", "Tl", "Tl", "Tl", "Tl", "Tl", "Tl", "Tl", "Tl", "Tl", "Tl", "Tl", "Tl", "Tl", "Tl", "Tl", "Tl", "Tl", "Tl", "Tl", "Tl", "Tl", "Tl", "Tl", "Tl", "Tl", "Tl", "Tl", "Tl", "Tl", "Tl", "Tl", "Tl", "Tl", "Tl", "Tl", "Tl", "Tl", "Tl", "Tl", "Tl", "Tl", "Tl", "Tl", "Tl", "Tl", "Tl", "Tl", "Tl", "Tl", "Tl", "Tl", "Tl", "Tl"], "positions_A": [[-8.364, -22.351, 21.445], [-8.343, -20.103, 22.942], [-6.506, -21.294, 19.689], [-10.284, -19.005, 21.434], [-10.272, -16.773, 22.924], [-8.434, -17.959, 19.639], [-12.201, -15.678, 21.379], [-12.205, -13.49, 22.934], [-10.316, -14.607, 19.644], [-4.55, -22.324, 21.349], [-4.596, -20.125, 22.894], [-2.646, -21.214, 19.663], [-6.486, -19.032, 21.269], [-6.514, -16.861, 22.873], [-4.521, -17.913, 19.664], [-8.392, -15.717, 21.27], [-8.37, -13.553, 22.91], [-6.415, -14.604, 19.706], [-10.28, -12.436, 21.37], [-10.244, -10.226, 22.952], [-8.365, -11.34, 19.735], [-0.742, -22.317, 21.315], [-0.759, -20.139, 22.935], [1.218, -21.193, 19.783], [-2.673, -19.046, 21.366], [-2.642, -16.837, 22.948], [-0.754, -17.91, 19.801], [-4.561, -15.744, 21.418], [-4.531, -13.507, 22.949], [-2.698, -14.615, 19.734], [-6.439, -12.407, 21.413], [-6.454, -10.176, 22.922], [-4.576, -11.298, 19.669], [-2.65, -12.386, 21.335], [-2.678, -10.212, 22.934], [-0.698, -11.28, 19.707], [-5.11, -1.622, 17.12], [-0.076, 0.032, 17.227], [-4.234, -4.961, 16.949], [0.985, -3.313, 17.293], [-3.462, -8.326, 17.007], [1.955, -6.514, 17.191], [-2.503, -11.609, 17.23], [2.817, -9.788, 17.145], [0.699, -12.329, 16.348], [-5.611, -10.738, 16.349], [-2.046, -2.497, 16.372], [-8.388, -0.796, 16.322], [-1.158, -5.849, 16.43], [-7.346, -4.011, 16.392], [-0.308, -9.113, 16.427], [-6.481, -7.35, 16.403], [-1.908, -13.22, 14.131], [3.339, -11.567, 14.131], [-4.77, -3.305, 14.131], [0.477, -1.652, 14.131], [-3.816, -6.61, 14.131], [1.431, -4.957, 14.131], [-2.862, -9.915, 14.131], [2.385, -8.262, 14.131], [0.238, -10.741, 13.19], [-5.963, -9.088, 13.19], [-2.624, -0.826, 13.19], [-5.009, -12.393, 13.19], [-1.67, -4.131, 13.19], [-7.871, -2.479, 13.19], [-0.716, -7.436, 13.19], [-6.917, -5.784, 13.19], [-2.385, -11.567, 11.142], [2.862, -9.915, 11.142], [-5.247, -1.652, 11.142], [3.816, -13.22, 11.142], [-4.293, -4.957, 11.142], [0.954, -3.305, 11.142], [-3.339, -8.262, 11.142], [1.908, -6.61, 11.142], [-0.238, -9.088, 10.131], [-6.44, -7.436, 10.131], [0.716, -12.393, 10.131], [-5.486, -10.741, 10.131], [-2.147, -2.479, 10.131], [-8.348, -0.826, 10.131], [-1.193, -5.784, 10.131], [-7.394, -4.131, 10.131], [-2.862, -9.915, 8.113], [2.385, -8.262, 8.113], [-1.908, -13.22, 8.113], [3.339, -11.567, 8.113], [-4.77, -3.305, 8.113], [0.477, -1.652, 8.113], [-3.816, -6.61, 8.113], [1.431, -4.957, 8.113], [-0.716, -7.436, 7.122], [-6.917, -5.784, 7.122], [0.238, -10.741, 7.122], [-5.963, -9.088, 7.122], [-2.624, -0.826, 7.122], [-5.009, -12.393, 7.122], [-1.67, -4.131, 7.122], [-7.871, -2.479, 7.122]]}}], "notes_on_the_results": {"notes": ["in the first cell, the contact's top atoms have rearranged, by up to 0.41 Å over the learned potential's relaxation and DFT's, while the slab's underside was held flat, so the barriers and the step in the vacuum level include any change that this makes in the contact", "in the slab's own method the sheet's conduction edge lies at −0.13 eV from the Fermi level, so with 0.1 eV of smearing electrons enter that band and hold the Fermi level there; the electron barrier uses HSE06's edge with its spin–orbit shift, which lies at +0.19 eV from that one"]}, "run_times": ["starting structure from the learned potential PET-MAD, 2 runs (84 to 100 atoms): 39 to 65 s each on 16 vCPUs (AMD EPYC).", "r²SCAN+rVV10 relaxation in our DFT code (84 atoms): 963 s on 16 vCPUs (AMD EPYC).", "r²SCAN+rVV10 single point in our DFT code, 2 runs (84 to 100 atoms): 105 to 277 s each on 60 vCPUs (AMD EPYC, Intel Xeon).", "r²SCAN+rVV10 single points on the whole and its two parts in our DFT code (84 atoms): 305 s on 16 vCPUs (AMD EPYC).", "r²SCAN+rVV10 relaxation in our DFT code (100 atoms): 746 s on 60 vCPUs (Intel Xeon).", "r²SCAN+rVV10 single points on the whole and its two parts in our DFT code (100 atoms): 240 s on 60 vCPUs (Intel Xeon)."]}